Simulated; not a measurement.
{"formula": "RbTlF2", "space_group": "Pmc2_1", "property": "effective masses", "method": {"name": "r²SCAN without spin–orbit coupling or phonons, as the bare bands' conductivity masses, averaged over each edge's carriers at 300 K", "program": "The DFT code and BoltzTraP2 26.3.1", "known_error": "Without spin–orbit coupling, masses in compounds of Tl, Pb, Bi, Po or At can be far off, and in our tests on two lead chalcogenides were about four times the measured ones or more."}, "notes": ["A carrier's mass is the harmonic mean over directions.", "The distance to the next band is the least at one k-point, among the states within 0.1 eV of the edge.", "Spin–orbit coupling on its heavy atoms can change the masses markedly.", "Coordinates of k are in the reciprocal axes of the conventional cell.", "The remaining notes are on the crystal's structure and ground state.", "Without spin–orbit coupling, the gap in r²SCAN of a halide of Tl or Pb is typically about 10% too narrow.", "With spin–orbit coupling a gap in r²SCAN is usually too narrow, so it needn't be nearer the real one than the gap without."], "values": {"electron_mass_mₑ": 0.47, "electron_masses_by_direction_mₑ": {"along b": 0.3, "along a": 0.39, "along c": 2.4}, "electron_density_of_states_mass_mₑ": 0.88, "effective_density_of_conduction_states_at_300_K_per_cm3": 2.1e+19, "conduction_bottom_at": "zone-boundary point k = (0, 0.5, 0)", "distance_to_the_next_conduction_band_eV": 0.03, "hole_mass_mₑ": 0.77, "hole_masses_by_direction_mₑ": {"along a": 0.66, "along b": 0.72, "along c": 0.99}, "hole_density_of_states_mass_mₑ": 1.3, "effective_density_of_valence_states_at_300_K_per_cm3": 3.5e+19, "valence_top_at": "zone-boundary point k = (0.5, 0, 0)", "distance_to_the_next_valence_band_eV": 0.23}, "structure": {"cell": {"a": 3.913, "b": 3.917, "c": 11.524}, "sites": [["Rb", "2a", 0, 0.0027, 0], ["Tl", "2b", 0.5, 0.4978, 0.2458], ["F", "2a", 0, 0.0274, 0.7578], ["F", "2b", 0.5, 0.4971, 0.4557]], "relaxed_in": "r²SCAN", "starting_structure": "a calculated one from the Alexandria database"}, "ground_state": {"method": "r²SCAN", "program": "dft", "energy_above_hull_meV_per_atom": 17, "magnetic_order": "none"}, "notes_on_the_results": {"notes": ["The valence band comes within 0.02 eV of its top at the zone-boundary point k = (0, 0.5, 0) too."]}, "run_times": {"this_property": ["r²SCAN single point with band energies (8 atoms, 50 k-points, bands at 70 k-points): 21 s on 4 vCPUs (Intel Xeon).", "r²SCAN single point with band energies, 5 runs (8 atoms, 50 k-points): from 9 s (bands at 211 k-points) to 33 s (bands at 320 k-points) on 16 vCPUs, summing to 83 s.", "BoltzTraP2, band interpolation and Boltzmann transport (8 atoms, 4 bands, 756 irreducible k-points): 25 s on 4 vCPUs (Intel Xeon).", "Together these used 25 vCPU-minutes."]}}